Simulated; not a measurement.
{"formula": "PbO2", "space_group": "Pbcn", "property": "lattice thermal conductivity", "of": {"temperature_K": 300}, "method": {"name": "the phonons' Boltzmann equation with three-phonon, four-phonon and isotope scattering but none by electrons, and wave-like tunnelling between branches, on forces from r²SCAN", "program": "The DFT code, phono3py 4.13 and FourPhonon 1.3, with our own scripts for the force constants", "known_error": "In our test of r²SCAN near 300 K on 44 crystals that are bonded in three dimensions, it lay typically 13% above single crystals' measured values and 50% above polycrystals', and one in ten was off by a factor of 2. None of those was a metal or a magnet, or held hydrogen."}, "notes": ["The conductivity is a mean over directions, for the perfect lattice as it is at 0 K, whether or not that survives to this temperature.", "The force constants were fitted to the forces in 118 randomly displaced supercells, without the long-range forces of Born charges, which need a gap.", "In r²SCAN the crystal has no gap, or one of under 0.1 eV. Heat that electrons carry, which is most of a good metal's, is left out, and so is their scattering of phonons. In our test, InAs, InSb and black phosphorus, whose calculated gaps are under 0.1 eV, came within 13% of their measured conductivities. Cu, TiC and θ-TaN came within 15% of the lattice's part in published calculations that have that scattering, but W was 4 times as high. Al was about 2 to 3.5 times as high as published even without it. TiN, HfN, TaC and NbC, which were checked for their high values, were 4 to 9 times as high as published lattice parts.", "The strongest bonds set the cubic forces' share, which says little of a loosely held atom.", "The carriers' medians are weighted by the heat that each mode carries, and that of the free path needn't be the product of the other two. These medians follow whichever modes still carry the heat, so more scattering can raise them.", "Branches are counted from the lowest at each wavevector.", "The phonons' mesh has 729 wavevectors, and a listed mode's share of the heat is that of all its equivalent wavevectors together. The modes nearest Γ also stand for the longer waves that the mesh misses, so their shares, and those of the lowest frequencies, depend on the mesh.", "Tunnelling between branches is in the conductivity, and is left out of the shares of the heat and of the medians. Tunnelling isn't calculated again for any figure in grains, with one isotope or without four-phonon scattering.", "The grains' walls are taken to scatter every phonon.", "The heat capacity and the diffusivity too are the vibrations' alone.", "The supercells' electrons are smeared by 0.2 eV, which weakens any anomaly that comes from the Fermi surface.", "Wavevectors q are in the reciprocal axes of the conventional cell.", "The vibrations are calculated without spin–orbit coupling, which can shift them with such heavy atoms."], "caution": "The crystal's structure or ground state is in some doubt; see the notes after the results.", "values": {"conductivity_W_per_m_K": 8.7, "conductivity_by_axis_W_per_m_K": {"a": 10, "b": 6.7, "c": 9.3}, "isotopically_pure_conductivity_W_per_m_K": 8.7, "conductivity_in_100_nm_grains_W_per_m_K": 5.6, "lattice_thermal_diffusivity_mm2_per_s": 3.5, "isochoric_heat_capacity_MJ_per_m3_K": 2.47, "heat_carriers": {"median_free_path_nm": 42, "median_speed_km_per_s": 2.1, "median_lifetime_ps": 18, "percent_of_heat_capacity_that_carries_half_the_heat": 1.6}, "frequency_below_which_heat_is_carried_cm-1": {"50%": 52, "90%": 186}, "percent_of_heat_by_frequency_cm-1": {"0 to 50": 48, "50 to 100": 32, "100 to 150": 8, "150 to 200": 3, "200 to 250": 4, "250 to 300": 1, "over 300": 5}, "percent_of_heat_by_branch": {"1": 24, "2": 22, "3": 23, "4": 4, "5": 4, "6": 3, "7 to 36": 20}, "modes_that_carry_the_most_heat": [{"branch": 3, "at": "q = (0, 0, 1/9)", "equivalent_wavevectors": 2, "frequency_cm-1": 30, "speed_km_per_s": 4.2, "lifetime_ps": 89, "percent_of_heat": 2.4}, {"branch": 3, "at": "q = (1/9, 0, 0)", "equivalent_wavevectors": 2, "frequency_cm-1": 33, "speed_km_per_s": 4.4, "lifetime_ps": 71, "percent_of_heat": 2.3}, {"branch": 3, "at": "q = (0, 1/9, 0)", "equivalent_wavevectors": 2, "frequency_cm-1": 24, "speed_km_per_s": 3.9, "lifetime_ps": 98, "percent_of_heat": 2.0}, {"branch": 3, "at": "q = (1/9, 1/9, 1/9)", "equivalent_wavevectors": 8, "frequency_cm-1": 52, "speed_km_per_s": 4.0, "lifetime_ps": 26, "percent_of_heat": 1.9}, {"branch": 3, "at": "q = (1/9, 0, 1/9)", "equivalent_wavevectors": 4, "frequency_cm-1": 46, "speed_km_per_s": 4.3, "lifetime_ps": 39, "percent_of_heat": 1.9}, {"branch": 3, "at": "q = (1/9, 1/9, 0)", "equivalent_wavevectors": 4, "frequency_cm-1": 44, "speed_km_per_s": 4.3, "lifetime_ps": 36, "percent_of_heat": 1.8}, {"branch": 2, "at": "q = (0, 0, 1/9)", "equivalent_wavevectors": 2, "frequency_cm-1": 16, "speed_km_per_s": 2.3, "lifetime_ps": 210, "percent_of_heat": 1.8}, {"branch": 1, "at": "q = (0, 1/9, 1/9)", "equivalent_wavevectors": 4, "frequency_cm-1": 21, "speed_km_per_s": 2.2, "lifetime_ps": 130, "percent_of_heat": 1.6}], "heat_capacity_weighted_anharmonic_linewidth_percent_of_frequency": 1.8, "cubic_forces_at_classical_thermal_displacements_percent_of_harmonic": 17, "four_phonon_percent_of_heat_carrying_phonons_scattering": 5, "tunnelling_percent_of_conductivity": 4}, "structure": {"cell": {"a": 5.044, "b": 5.949, "c": 5.479}, "sites": [["Pb", "4c", 0, 0.179, 0.25], ["O", "8d", 0.2325, 0.0958, 0.5722]], "relaxed_in": "r²SCAN", "starting_structure": "a measured one from the Crystallography Open Database"}, "ground_state": {"method": "r²SCAN", "program": "dft", "energy_above_hull_meV_per_atom": 0, "magnetic_order": "none"}, "notes_on_the_results": {"notes": ["The conductivity would be 5% higher without four-phonon scattering, and unchanged in the relaxation-time approximation.", "Our own correction for the longest sound waves, which phono3py's mesh samples poorly, gives 11% of the conductivity.", "A separate calculation of its harmonic spectrum, by frozen waves, found no imaginary mode at its own wavevectors.", "The remaining notes are on the crystal's structure and ground state.", "The ground state's bands, in r²SCAN, touch or overlap only slightly, and that functional can close a real gap."]}, "run_times": {"this_property": ["Drawing of randomly displaced supercells: 1 s on 4 vCPUs (AMD EPYC).", "r²SCAN single point, 122 runs: from 12 s (48 atoms, 20 k-points) to 53 s (60 atoms, 60 k-points) on 16 vCPUs, summing to 53 min.", "phono3py and FourPhonon, phonon Boltzmann transport with three-phonon scattering and randomly sampled four-phonon processes, after a fit of force constants to given forces (12 atoms, 729 three-phonon q-points): 3.6 min on 16 vCPUs (AMD EPYC).", "Together these used 15 vCPU-hours."]}}